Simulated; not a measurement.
{"material": "amorphous SiO₂/largely crystalline HfO₂ with an oxide layer of 75% Ti and 25% V", "family": "dipole layers between amorphous silica and largely crystalline hafnia", "design": {"dopant": "V", "codopant": "Ti", "share": 75}, "added_cations_1e14_per_cm2": {"Ti": 5.44, "V": 1.81}, "method": "Learned potentials made this structure. NEP89 quenched the two films, and PET-MAD relaxed them, and then, with every mass set to 25 u, melted the middle of the stack at 5000 K, held it at 3200 K for 4.5 ps, cooled it to 1400 K in 9 ps and then to 100 K, and relaxed it. r²SCAN at 500 eV (PAW, Γ point, dipole correction) then relaxed it for up to 12 steps, towards 0.12 eV/Å. Atoms tagged 0 stayed where the potentials put them, and those tagged 2 moved as one body. The undoped stacks' and crystalline oxides' values were calculated beforehand in the DFT code, with the same PAW files. A threshold shift is the vacuum step of a blank, which is the same stack with a layer of HfO₂, less this stack's.", "check_against_measurements": "This method missed its check: for six elements, differences between mean shifts were 0.32 V off, where 0.25 was allowed and predicting no change gives 0.44. That supports a large change's direction, and not its size. The other quantities are unchecked. Measured with Ti alone, in other stacks: about +0.25 V for 1 nm of its oxide (Maeng et al., Applied Physics Letters 96, 082905, 2010). No measured shift was compared for V.", "limits": "There is no silicon channel, gate metal or fixed charge, and the layer was put at the interface by hand. The potentials have no explicit long-range electrostatics. PET-MAD's energies favour large dipoles more than r²SCAN's do, so it probably exaggerates differences between layers. The slab's free faces can set its gap. The melt's height is fixed by an assumed volume for each oxide, which the added thickness mostly repeats.", "note": "This is one small glass. Its step scatters from glass to glass by 0.6 to 1.2 V, depending on the layer, so only the mean of many is a prediction. A state's shares are as the DFT code divides it among the atoms, and another division would give other shares.", "zero_of_the_shifts": "The blank only adds HfO₂ to HfO₂, which should shift nothing, yet its vacuum step lies 0.26 ± 0.05 V from that of the stack with no layer, for an unknown cause. So the zero of these shifts is unsure by about that much, and those from the blank were mostly more negative than the measured ones. This layer's mean shift is negative from the blank and positive from the stack with no layer, so the calculation doesn't show which way it moves a threshold.", "threshold_shift_of_all_cells_V": {"mean": -0.18, "standard_error": 0.066, "cells": 126, "mean_from_the_stack_with_no_layer": 0.095}, "r2SCAN": {"vacuum_step_hafnia_less_silica_eV": -1.865, "slab_gap_eV": 2.836, "highest_filled_state_shares": {"O": 0.94, "Si": 0.01, "Hf": 0.02, "Ti": 0.02, "V": 0.01}, "lowest_empty_state_shares": {"O": 0.24, "Si": 0.0, "Hf": 0.01, "Ti": 0.16, "V": 0.59}, "threshold_shift_V": 0.589, "largest_force_left_eV_per_angstrom": 1.155, "dopants": {"Ti": {"effective_coordination_number": 4.65, "oxygen_bond_angstrom": 1.886, "share_of_its_oxygens_on_Si": 0.24, "share_of_its_oxygens_on_Hf": 0.52}, "V": {"effective_coordination_number": 3.92, "oxygen_bond_angstrom": 1.721, "share_of_its_oxygens_on_Si": 0.12, "share_of_its_oxygens_on_Hf": 0.38}}, "Si_O_Si_bridges": 44, "oxygens_on_one_Si": 8, "O_O_bonds": 0}, "structure_from_the_learned_potentials": {"cell_angstrom": [10.5, 10.5, 29.0], "elements": "O O O O O O Si O Si Si Si O O O O O Si Si Si O O O O O O Si Si Si O O O Si O O O O Si O O O O Si O O O O Si Si O O Si Si O O Si O O O O O Si Si Si Si O O O Si O O O Si O O Hf O O Hf Hf Hf O O O Hf O O O O Hf O O O Hf O O Hf O O O O Hf O Hf O O Hf O O O O O O Hf Hf Hf O Hf Hf O O O Hf Hf O Hf O O O Hf O Hf O O O O O O O O Hf Hf O O Hf O O O O O O Ti O O O O Ti V V Ti O Ti Ti O O O O O O Ti", "tags": "0100011001001011101011011001110111101000011011110111000011000001101010102222111211211221221221212221112212222111221111111222111212112121212222111111111111111111111111111", "positions_angstrom": [[2.609, 7.785, 8.141], [6.945, 5.524, 11.834], [5.663, 5.964, 8.358], [4.306, 8.141, 6.193], [8.296, 1.01, 6.03], [7.941, 8.051, 11.794], [0.447, 0.36, 12.359], [8.242, 5.737, 7.353], [5.286, 4.387, 8.292], [9.879, 4.265, 11.471], [10.488, 8.053, 6.307], [6.395, 3.799, 7.283], [3.479, 3.21, 11.59], [2.153, 3.563, 5.573], [5.319, 3.801, 9.766], [1.449, 9.81, 8.97], [2.307, 4.333, 11.403], [8.825, 5.439, 5.867], [1.305, 8.206, 8.965], [3.838, 4.085, 7.63], [4.94, 1.274, 10.204], [2.715, 5.823, 11.867], [0.274, 1.742, 5.863], [8.634, 3.542, 12.183], [5.49, 8.887, 12.08], [6.728, 1.001, 6.36], [0.624, 3.317, 6.107], [4.4, 8.575, 13.209], [7.782, 6.811, 9.62], [10.498, 0.303, 10.797], [6.477, 1.127, 7.988], [5.744, 0.255, 9.169], [10.234, 9.57, 13.118], [6.811, 9.942, 10.11], [6.034, 2.989, 12.087], [6.797, 8.0, 7.377], [0.865, 3.421, 9.179], [1.538, 8.068, 5.789], [9.853, 0.628, 8.057], [2.889, 5.972, 6.118], [6.051, 10.086, 5.936], [1.936, 7.255, 11.966], [1.358, 1.89, 9.296], [4.785, 4.361, 5.213], [3.727, 0.689, 16.359], [1.989, 4.391, 9.808], [4.917, 2.76, 10.923], [0.476, 0.54, 9.262], [9.567, 6.902, 5.569], [9.969, 3.665, 9.965], [6.958, 9.346, 11.624], [8.034, 6.555, 11.184], [9.976, 4.324, 5.537], [4.895, 9.647, 8.258], [7.15, 6.618, 8.17], [6.222, 2.207, 5.376], [0.92, 7.244, 13.246], [1.279, 7.632, 10.495], [7.487, 4.775, 5.104], [0.604, 3.731, 7.662], [3.409, 4.463, 6.096], [5.507, 8.925, 6.939], [6.265, 3.812, 5.662], [7.146, 4.078, 12.589], [3.041, 8.362, 12.366], [0.049, 7.833, 7.959], [10.013, 1.484, 13.064], [2.859, 7.511, 6.558], [9.496, 5.861, 11.418], [9.984, 9.557, 5.958], [7.49, 10.471, 12.65], [9.77, 0.587, 6.451], [8.776, 3.662, 21.882], [1.783, 8.913, 21.889], [7.027, 10.327, 22.367], [3.527, 1.267, 23.896], [0.145, 4.869, 20.264], [3.496, 0.805, 18.557], [1.721, 3.521, 19.709], [5.278, 2.414, 23.47], [1.919, 7.217, 18.13], [4.822, 7.192, 14.012], [3.532, 8.958, 23.847], [0.079, 0.833, 18.58], [5.251, 7.246, 18.299], [1.78, 6.191, 22.079], [7.029, 6.518, 23.891], [5.232, 4.748, 18.344], [7.028, 5.076, 22.366], [1.779, 3.663, 21.885], [7.038, 4.619, 20.153], [5.281, 3.66, 21.883], [3.528, 10.326, 22.37], [7.209, 4.236, 14.19], [8.778, 8.911, 21.885], [6.92, 6.032, 18.369], [0.03, 6.517, 23.894], [5.277, 0.939, 22.082], [7.029, 1.268, 23.892], [7.122, 7.416, 19.915], [0.132, 6.293, 17.755], [1.745, 2.033, 15.239], [8.777, 2.414, 23.467], [3.53, 3.709, 23.841], [5.463, 1.829, 18.641], [1.781, 7.662, 23.471], [1.779, 0.941, 22.081], [0.028, 1.269, 23.894], [3.53, 6.516, 23.892], [1.831, 2.107, 18.054], [1.46, 4.617, 17.894], [3.428, 4.843, 20.134], [0.028, 10.328, 22.37], [3.529, 5.076, 22.365], [8.621, 8.85, 19.696], [8.81, 10.298, 18.111], [5.139, 3.469, 19.809], [3.588, 6.142, 18.489], [8.08, 2.017, 19.495], [1.724, 10.099, 18.365], [7.333, 3.105, 17.176], [5.279, 7.663, 23.467], [1.779, 2.414, 23.469], [0.028, 8.959, 23.845], [5.287, 8.687, 19.791], [3.542, 10.101, 20.246], [0.058, 2.36, 19.888], [8.778, 0.938, 22.079], [1.706, 8.595, 19.717], [5.277, 8.911, 21.882], [8.399, 3.443, 15.558], [6.946, 9.976, 20.209], [5.279, 6.188, 22.077], [10.442, 10.031, 20.24], [7.026, 8.96, 23.842], [4.882, 9.813, 18.141], [7.029, 3.711, 23.843], [9.096, 9.458, 15.304], [0.026, 3.71, 23.84], [0.028, 5.078, 22.367], [8.779, 7.663, 23.47], [8.779, 6.19, 22.079], [10.313, 7.63, 19.325], [8.941, 3.793, 19.802], [8.874, 5.221, 18.251], [8.12, 7.916, 17.656], [10.252, 4.256, 15.726], [6.769, 0.186, 16.692], [8.171, 1.648, 14.893], [4.252, 9.878, 14.232], [8.789, 0.367, 13.829], [3.491, 7.561, 20.025], [9.966, 2.069, 17.028], [0.008, 7.217, 16.01], [6.478, 6.09, 16.313], [2.537, 0.448, 14.667], [7.878, 9.22, 16.519], [4.998, 6.827, 15.755], [0.92, 3.053, 16.5], [3.42, 2.338, 19.961], [0.304, 8.334, 14.59], [4.995, 9.861, 16.227], [1.977, 0.527, 12.864], [4.131, 8.272, 16.273], [1.539, 9.546, 15.168], [6.59, 8.595, 15.625], [3.826, 5.788, 16.331], [0.862, 4.006, 12.129], [7.188, 1.529, 18.036]]}, "structure_after_r2SCAN": {"cell_angstrom": [10.5, 10.5, 29.0], "elements": "O O O O O O Si O Si Si Si O O O O O Si Si Si O O O O O O Si Si Si O O O Si O O O O Si O O O O Si O O O O Si Si O O Si Si O O Si O O O O O Si Si Si Si O O O Si O O O Si O O Hf O O Hf Hf Hf O O O Hf O O O O Hf O O O Hf O O Hf O O O O Hf O Hf O O Hf O O O O O O Hf Hf Hf O Hf Hf O O O Hf Hf O Hf O O O Hf O Hf O O O O O O O O Hf Hf O O Hf O O O O O O Ti O O O O Ti V V Ti O Ti Ti O O O O O O Ti", "tags": "0100011001001011101011011001110111101000011011110111000011000001101010102222111211211221221221212221112212222111221111111222111212112121212222111111111111111111111111111", "positions_angstrom": [[2.609, 7.785, 8.141], [6.932, 5.511, 11.902], [5.663, 5.964, 8.358], [4.306, 8.141, 6.193], [8.296, 1.01, 6.03], [7.903, 8.014, 11.776], [0.152, 0.352, 12.239], [8.242, 5.737, 7.353], [5.286, 4.387, 8.292], [9.84, 4.199, 11.484], [10.488, 8.053, 6.307], [6.395, 3.799, 7.283], [3.476, 3.159, 11.566], [2.153, 3.563, 5.573], [5.329, 3.783, 9.762], [1.385, 9.761, 9.158], [2.283, 4.257, 11.388], [8.825, 5.439, 5.867], [1.281, 8.167, 8.949], [3.838, 4.085, 7.63], [5.002, 1.244, 10.23], [2.65, 5.764, 11.825], [0.274, 1.742, 5.863], [8.586, 3.498, 12.199], [5.394, 8.789, 11.8], [6.728, 1.001, 6.36], [0.624, 3.317, 6.107], [4.201, 8.486, 12.795], [7.775, 6.75, 9.629], [10.178, 0.447, 10.713], [6.477, 1.127, 7.988], [5.765, 0.242, 9.155], [9.94, 9.511, 12.876], [6.877, 9.896, 10.006], [6.004, 2.996, 12.135], [6.797, 8.0, 7.377], [0.846, 3.374, 9.173], [1.538, 8.068, 5.789], [9.853, 0.628, 8.057], [2.889, 5.972, 6.118], [6.051, 10.086, 5.936], [1.829, 7.17, 11.785], [1.346, 1.844, 9.282], [4.785, 4.361, 5.213], [3.376, 0.525, 15.962], [1.975, 4.331, 9.798], [4.942, 2.741, 10.924], [0.419, 0.529, 9.27], [9.567, 6.902, 5.569], [9.955, 3.618, 9.971], [6.909, 9.284, 11.516], [8.012, 6.506, 11.195], [9.976, 4.324, 5.537], [4.895, 9.647, 8.258], [7.15, 6.618, 8.17], [6.222, 2.207, 5.376], [0.874, 7.253, 13.103], [1.091, 7.4, 10.363], [7.487, 4.775, 5.104], [0.604, 3.731, 7.662], [3.409, 4.463, 6.096], [5.507, 8.925, 6.939], [6.265, 3.812, 5.662], [7.126, 4.061, 12.654], [2.871, 8.387, 11.915], [0.049, 7.833, 7.959], [9.87, 1.445, 13.154], [2.859, 7.511, 6.558], [9.466, 5.798, 11.442], [9.984, 9.557, 5.958], [7.289, 10.443, 12.57], [9.77, 0.587, 6.451], [8.2, 3.462, 21.363], [1.207, 8.713, 21.37], [6.45, 10.127, 21.849], [2.95, 1.067, 23.378], [-0.519, 4.534, 19.72], [2.98, 0.542, 18.123], [1.125, 3.244, 19.273], [4.702, 2.214, 22.951], [1.3, 6.92, 17.603], [4.416, 7.027, 13.515], [2.956, 8.758, 23.329], [-0.388, 0.557, 17.89], [4.604, 6.92, 17.921], [1.203, 5.991, 21.561], [6.453, 6.318, 23.373], [4.688, 4.442, 17.823], [6.452, 4.877, 21.847], [1.203, 3.464, 21.366], [6.469, 4.581, 19.642], [4.705, 3.46, 21.364], [2.951, 10.126, 21.852], [7.172, 4.214, 14.252], [8.202, 8.711, 21.367], [6.316, 5.861, 17.919], [-0.547, 6.318, 23.375], [4.7, 0.74, 21.563], [6.452, 1.068, 23.373], [6.556, 7.277, 19.453], [-0.399, 5.924, 17.069], [1.704, 2.093, 14.811], [8.201, 2.215, 22.948], [2.953, 3.509, 23.323], [4.824, 1.514, 18.14], [1.204, 7.462, 22.953], [1.202, 0.741, 21.562], [-0.549, 1.069, 23.376], [2.954, 6.316, 23.374], [1.347, 1.835, 17.605], [1.189, 4.359, 17.52], [2.895, 4.551, 19.673], [-0.548, 10.128, 21.851], [2.952, 4.877, 21.847], [8.127, 8.585, 19.202], [8.266, 10.248, 17.842], [4.654, 3.166, 19.314], [2.938, 5.784, 17.993], [6.713, 1.983, 19.814], [1.208, 9.804, 17.808], [7.419, 2.573, 17.485], [4.703, 7.463, 22.949], [1.202, 2.214, 22.951], [-0.549, 8.759, 23.326], [4.628, 8.358, 19.31], [2.98, 9.846, 19.766], [-0.709, 2.081, 19.146], [8.202, 0.738, 21.561], [1.073, 8.312, 19.178], [4.7, 8.712, 21.364], [8.174, 3.296, 15.75], [6.352, 9.859, 19.566], [4.703, 5.989, 21.558], [9.965, 9.773, 19.708], [6.45, 8.76, 23.323], [4.285, 9.474, 17.686], [6.452, 3.511, 23.325], [8.818, 9.53, 15.146], [-0.551, 3.51, 23.322], [-0.548, 4.878, 21.848], [8.203, 7.463, 22.952], [8.203, 5.99, 21.561], [9.68, 7.35, 18.773], [8.213, 3.451, 19.238], [8.216, 4.954, 17.531], [7.466, 7.831, 17.204], [10.014, 4.271, 15.623], [6.236, -0.048, 16.471], [7.63, 1.654, 14.762], [3.968, 9.753, 13.861], [8.484, 0.452, 13.81], [2.828, 7.284, 19.526], [9.772, 1.831, 16.253], [-0.55, 7.138, 15.571], [5.851, 6.032, 15.865], [2.305, 0.382, 14.29], [7.367, 9.129, 16.056], [4.349, 6.51, 15.229], [0.771, 2.905, 16.06], [2.855, 2.082, 19.518], [0.023, 8.346, 14.274], [4.591, 9.65, 15.815], [1.735, 0.462, 12.546], [3.739, 8.008, 15.783], [1.208, 9.602, 14.901], [6.254, 8.614, 14.942], [3.154, 5.48, 15.805], [0.837, 3.932, 12.118], [6.595, 0.942, 18.311]]}, "run_times": ["melt and quench of 2 cells with the learned potential PET-MAD, 64 runs (169 atoms): 1,965 to 6,290 s each on 4 vCPUs (AMD EPYC, Intel Xeon).", "r²SCAN relaxation, 128 runs (169 atoms): 113 to 1,026 s each on 16 vCPUs (AMD EPYC, Intel Xeon).", "HSE06 single point, 4 runs (169 atoms): 698 to 1,092 s each on 16 vCPUs (AMD EPYC, Intel Xeon)."]}